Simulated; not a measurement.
{"film": "amorphous SiO₂ with one OH group to six Si", "guest": "Bi", "method": "Plane-wave PAW DFT in our DFT code, at Γ, in fixed periodic cells with one added atom of the guest. Many starts were proposed by a learned potential, and r²SCAN found every structure here, with a cutoff of 330 eV, coarse grids and a held total spin. Energies are single points at those structures, with a free spin and the program's search for lower electronic states, in r²SCAN, r²SCAN+rVV10 and PBEsol at 570 eV, and in HSE06 and DD-PBE0 at 510 eV. (The cutoffs are smooth, and the program's warnings quote their upper ends, 10% higher.) Another method may prefer another site, spin or path than r²SCAN's. DD-PBE0 is PBE0 with 1/ε∞ of exact exchange, here 0.47. A full shell with a wide gap was tested for a magnetic state only in r²SCAN. There is no spin–orbit coupling, and no thermal or zero-point term. A cell's highest filled and lowest empty Kohn–Sham levels are given where they lie at the guest, shifted for its images, which can put them outside the gap.", "cells": "The film is modelled by 5 periodic cells, with no surface, which were chosen from 12 for a low energy and a wide gap. Each was built from chosen groups, with no dangling bond, by Wooten, Winer and Weaire's bond switching on our own rough springs, at a chosen 2.15 g/cm³, so its chemistry is assumed, and a deposited film has more defects. The learned potential PET-MAD-S 1.6 then relaxed each, with or without a brief anneal, and kept whichever of 60 or more local disturbances lowered it, and r²SCAN+rVV10 relaxed it to zero stress. This record uses 3 of them.", "check_against_measurements": "We found no measured energy of solution or charge level to check these against. Ten ions' bonds in silica, two silicate glasses and As₂Se₃ were a mean of 3.7% from those in X-ray absorption, and mostly too long, which missed our mark of 3%. The measured ions have compensating charges nearby, which these lack, and six are in a glass of another composition.", "known_errors": "Cells scatter by a median 0.14 eV, and in 10 trials another seed's first search moved the stablest energy by a mean of 0.15 eV (each about 6% of a typical one), and at worst by 0.65 eV. In cells four times as large, 9 energies at charge +1 moved by a mean of 0.02 eV (about 1%), 16 at +2 by 0.10 eV (2%), and 10 at higher charges by 0.25 eV (5%), and at worst by 0.53 eV. About a tenth of charged sites have a potential that is centred away from the guest, and can be further off. VASP's r²SCAN, at the same structures, differed from 21 energies of solution by a mean of 0.04 eV (1.5%). A search twice as hard found a site over 0.1 eV lower for 16 of 81 charges, and ended that much higher for 3. Real films have rarer and deeper sites, and other defects, than a few small cells do, and their density may differ.", "film_alone": {"atoms_in_a_cell": {"Si": 36, "O": 75, "H": 6}, "density_g_per_cm3": 2.2, "r²SCAN_permittivity_at_Γ_as_a_median_of_three_cells": {"static": 3.94, "optical": 2.13}, "gap_at_Γ_eV": {"r²SCAN": 6.36, "r²SCAN+rVV10": 6.23, "PBEsol": 5.64, "HSE06": 7.5, "DD-PBE0": 10.59}}, "definitions": "An energy of solution is that of moving one atom from its own crystal (rhombohedral Bi, relaxed in each semilocal method on a dense mesh), or from the vacuum, to the lowest site found in a cell. Any electrons go to or from the middle of that method's gap. A real contact sets another Fermi level, and each eV higher adds the charge × 1 eV, so a negative energy needn't mean that the metal dissolves. A charge is the whole cell's, and needn't be the guest's oxidation state. Its images are corrected by Kumagai and Oba's scheme. Charges from −1 to +3 were tried. A learned potential relaxed over 100 starts in a cell, in its voids and its bonds, and at each charge r²SCAN relaxed the lowest few and some others. The guest replaces no atom, so a slow reaction with the film could end lower. A charge has values only if r²SCAN leaves no loose electron, hole or spin in the film in at least half of the cells, though the film's own bonds may take up or give a pair of electrons. A level under 0 or over the gap lies in a band. Two of the film's atoms count as bonded up to 0.33 Å over their covalent radii's sum, unless both are Si, Ge, B or P and they share two or more N, O or C neighbours. A bond is listed as broken or made only if their distance also changes by over 0.5 Å, and a metal's contacts with metals, Si or Ge aren't listed.", "stablest_charge_at_mid-gap": {"r²SCAN": "+1", "r²SCAN+rVV10": "+1", "PBEsol": "+1", "HSE06": "+1", "DD-PBE0": "+1"}, "its_mean_energy_of_solution_eV": {"from_its_crystal": {"r²SCAN": 1.85, "r²SCAN+rVV10": 1.66, "PBEsol": 2.01}, "from_the_free_atom": {"r²SCAN": -0.43, "r²SCAN+rVV10": -0.89, "PBEsol": -0.89, "HSE06": -0.41, "DD-PBE0": -0.47}}, "references'_moments_μB": {"the_free_atom": 3.0}, "mean_charge_levels_over_the_valence_edge_eV": {"r²SCAN": {"+3/+2": 0.73, "+2/+1": 1.46, "+1/0": 3.4, "0/−1": 5.09}, "r²SCAN+rVV10": {"+3/+2": 0.73, "+2/+1": 1.47, "+1/0": 3.4, "0/−1": 5.07}, "PBEsol": {"+3/+2": 0.73, "+2/+1": 1.25, "+1/0": 3.24, "0/−1": 4.5}, "HSE06": {"+3/+2": 1.59, "+2/+1": 2.41, "+1/0": 4.3, "0/−1": 5.98}, "DD-PBE0": {"+3/+2": 3.29, "+2/+1": 4.37, "+1/0": 6.09, "0/−1": 8.0}}, "methods_agree_on": {"the_stablest_charge": true, "the_sign_from_its_crystal": true, "the_sign_from_the_free_atom": true}, "by_charge": {"−1": {"mean_from_its_crystal_eV": {"r²SCAN": 3.99, "r²SCAN+rVV10": 3.89, "PBEsol": 4.12}, "mean_from_the_free_atom_eV": {"r²SCAN": 1.71, "r²SCAN+rVV10": 1.34, "PBEsol": 1.22, "HSE06": 2.36, "DD-PBE0": 3.02}, "r²SCAN_lowest_sites": {"cell 1": {"from_its_crystal_eV": 4.18, "charge_correction_in_that_eV": 0.42, "film's_bonds_changed": {"broken": {"O–H": 2}, "made": {"O–H": 1}}, "neighbours_Å": "H 1.81, O 2.23, H 2.38", "guest's_Bader_charge_e": 0.47, "cell's_moment_μB": 0, "highest_filled_level": {"over_the_film's_valence_edge_eV": 5.42, "share_on_the_guest": 0.47}, "atoms_within_3.6_Å_of_the_guest_xyz": "H -0.88 -0.54 -1.49; O -0.70 -1.77 1.17; H -1.96 0.75 1.14; O 0.48 2.66 -1.32; O 0.02 1.52 2.88; O 0.97 -2.68 -1.62; O -2.79 0.58 1.68; Si -2.05 -2.38 1.70; O 2.73 -2.29 0.38"}, "cell 2": {"from_its_crystal_eV": 3.91, "charge_correction_in_that_eV": 0.42, "film's_bonds_changed": {"broken": {"O–H": 1}}, "neighbours_Å": "H 1.82, O 2.21", "guest's_Bader_charge_e": 0.42, "cell's_moment_μB": 0, "highest_filled_level": {"over_the_film's_valence_edge_eV": 5.78, "share_on_the_guest": 0.58}, "atoms_within_3.6_Å_of_the_guest_xyz": "H 0.08 -0.37 1.78; O 0.00 -2.16 -0.46; H 2.10 -0.59 1.36; O 1.56 2.04 2.25; O 0.48 0.90 -3.26; O 3.00 -0.82 1.73; Si 0.43 -3.52 0.19"}, "cell 3": {"from_its_crystal_eV": 3.88, "charge_correction_in_that_eV": 0.32, "film's_bonds_changed": {"broken": {"O–H": 1}}, "neighbours_Å": "H 1.80, O 2.20, Si 2.78", "guest's_Bader_charge_e": 0.75, "cell's_moment_μB": 0, "highest_filled_level": {"over_the_film's_valence_edge_eV": 3.67, "share_on_the_guest": 0.35}, "atoms_within_3.6_Å_of_the_guest_xyz": "H 0.32 0.01 -1.77; O -0.86 -2.02 0.01; H 1.94 -1.01 1.37; Si -2.20 1.69 0.14; O 0.89 2.71 -0.47; O -1.06 2.53 1.22; O -0.35 -1.66 2.54; Si -0.97 -2.70 1.44; O -3.21 0.75 -0.87; Si 0.22 3.38 0.87; O 2.77 -1.20 1.85"}}}, "0": {"mean_from_its_crystal_eV": {"r²SCAN": 2.08, "r²SCAN+rVV10": 1.94, "PBEsol": 2.43}, "mean_from_the_free_atom_eV": {"r²SCAN": -0.2, "r²SCAN+rVV10": -0.61, "PBEsol": -0.47, "HSE06": 0.14, "DD-PBE0": 0.32}, "r²SCAN_lowest_sites": {"cell 1": {"from_its_crystal_eV": 2.19, "film's_bonds_changed": {"broken": {"O–H": 2}, "made": {"O–H": 1}}, "neighbours_Å": "H 1.80, O 2.13", "guest's_Bader_charge_e": 1.06, "cell's_moment_μB": 1.0, "guest's_Hirshfeld_moment_μB": 0.73, "highest_filled_level": {"over_the_film's_valence_edge_eV": 3.55, "share_on_the_guest": 0.59}, "lowest_empty_level": {"over_the_film's_valence_edge_eV": 5.22, "share_on_the_guest": 0.56}, "atoms_within_3.6_Å_of_the_guest_xyz": "H -1.17 -0.31 -1.34; O -0.67 -1.69 1.11; O -2.57 0.54 1.50; O 0.48 2.73 -1.39; O 0.98 -2.53 -1.65; O 0.02 1.64 2.77; H -2.57 1.49 1.66; O 2.73 -2.15 0.29; Si -2.04 -2.31 1.63"}, "cell 2": {"from_its_crystal_eV": 1.82, "film's_bonds_changed": {"broken": {"O–H": 1}}, "neighbours_Å": "H 1.80, O 2.11", "guest's_Bader_charge_e": 1.04, "cell's_moment_μB": 1.0, "guest's_Hirshfeld_moment_μB": 0.82, "highest_filled_level": {"over_the_film's_valence_edge_eV": 3.25, "share_on_the_guest": 0.68}, "lowest_empty_level": {"over_the_film's_valence_edge_eV": 5.04, "share_on_the_guest": 0.66}, "atoms_within_3.6_Å_of_the_guest_xyz": "H 0.16 -0.34 1.76; O 0.21 -2.04 -0.51; O 1.58 2.07 2.15; O 0.51 0.89 -3.30; Si 0.51 -3.48 0.11; O -2.00 -2.30 1.86"}, "cell 3": {"from_its_crystal_eV": 2.22, "film's_bonds_changed": {"broken": {"O–H": 1}}, "neighbours_Å": "H 1.81, O 2.17", "guest's_Bader_charge_e": 1.07, "cell's_moment_μB": 1.0, "guest's_Hirshfeld_moment_μB": 0.75, "highest_filled_level": {"over_the_film's_valence_edge_eV": 3.72, "share_on_the_guest": 0.6}, "lowest_empty_level": {"over_the_film's_valence_edge_eV": 5.43, "share_on_the_guest": 0.57}, "atoms_within_3.6_Å_of_the_guest_xyz": "H -0.18 0.23 -1.79; O -1.25 -1.76 0.12; O 2.20 -0.65 1.97; O -0.95 -1.24 2.65; O 0.25 3.14 -0.31; Si -1.52 -2.34 1.58; O -3.01 1.28 -0.56; O 3.12 1.32 0.55; O -1.71 2.82 1.30"}}}, "+1": {"mean_from_its_crystal_eV": {"r²SCAN": 1.85, "r²SCAN+rVV10": 1.66, "PBEsol": 2.01}, "mean_from_the_free_atom_eV": {"r²SCAN": -0.43, "r²SCAN+rVV10": -0.89, "PBEsol": -0.89, "HSE06": -0.41, "DD-PBE0": -0.47}, "r²SCAN_lowest_sites": {"cell 1": {"from_its_crystal_eV": 1.86, "charge_correction_in_that_eV": 0.39, "film's_bonds_changed": {"broken": {"O–H": 2}, "made": {"O–H": 1}}, "neighbours_Å": "H 1.80, O 2.05, O 2.33", "guest's_Bader_charge_e": 1.7, "cell's_moment_μB": 0, "lowest_empty_level": {"over_the_film's_valence_edge_eV": 3.94, "share_on_the_guest": 0.51}, "atoms_within_3.6_Å_of_the_guest_xyz": "H -1.17 -0.33 -1.32; O -0.53 -1.59 1.19; O -1.95 0.86 0.96; O 1.06 -2.12 -1.49; H -1.94 1.81 1.27; O 0.21 1.84 2.66; O 0.54 2.96 -1.36; Si -1.97 -2.13 1.66; O 2.93 -1.59 0.22; Si -3.42 0.16 0.63; O -3.15 -1.43 0.75"}, "cell 2": {"from_its_crystal_eV": 1.95, "charge_correction_in_that_eV": 0.41, "film's_bonds_changed": {"broken": {"O–H": 1}}, "neighbours_Å": "H 1.81, O 2.06, O 2.52", "guest's_Bader_charge_e": 1.73, "cell's_moment_μB": 0, "highest_filled_level": {"over_the_film's_valence_edge_eV": -0.47, "share_on_the_guest": 0.2}, "lowest_empty_level": {"over_the_film's_valence_edge_eV": 3.36, "share_on_the_guest": 0.55}, "atoms_within_3.6_Å_of_the_guest_xyz": "H 0.52 1.41 -1.01; O 0.67 -1.25 -1.49; O -2.16 1.25 -0.38; O -2.12 -1.67 -0.60; H -1.99 -2.50 -0.12; O -1.74 1.79 2.06; O 2.64 1.39 1.45; O -2.12 -0.12 -2.59; Si 1.64 -1.19 -2.78; O -0.12 -3.32 1.04; O -0.46 -1.66 3.12; Si -2.76 1.21 -1.92"}, "cell 3": {"from_its_crystal_eV": 1.76, "charge_correction_in_that_eV": 0.39, "film's_bonds_changed": {"broken": {"O–H": 1}}, "neighbours_Å": "H 1.81, O 2.09, O 2.43", "guest's_Bader_charge_e": 1.72, "cell's_moment_μB": 0, "highest_filled_level": {"over_the_film's_valence_edge_eV": -0.44, "share_on_the_guest": 0.26}, "lowest_empty_level": {"over_the_film's_valence_edge_eV": 3.84, "share_on_the_guest": 0.51}, "atoms_within_3.6_Å_of_the_guest_xyz": "H 0.71 -0.26 -1.64; O -0.98 -1.84 -0.16; O 1.97 -0.87 1.12; O -0.97 -1.41 2.33; O 0.26 2.96 -0.76; H 2.01 -1.72 1.60; O -2.80 1.06 -0.89; Si -1.45 -2.51 1.23; O 2.95 1.12 -0.03; O -1.67 2.69 0.89; Si 3.46 -0.15 0.85"}}}, "+2": {"mean_from_its_crystal_eV": {"r²SCAN": 3.58, "r²SCAN+rVV10": 3.3, "PBEsol": 3.59}, "mean_from_the_free_atom_eV": {"r²SCAN": 1.3, "r²SCAN+rVV10": 0.76, "PBEsol": 0.69, "HSE06": 0.93, "DD-PBE0": 0.45}, "r²SCAN_lowest_sites": {"cell 1": {"from_its_crystal_eV": 3.79, "charge_correction_in_that_eV": 1.58, "film's_bonds_changed": "none", "neighbours_Å": "O 2.33, O 2.39, O 2.40", "guest's_Bader_charge_e": 1.51, "cell's_moment_μB": 1.0, "guest's_Hirshfeld_moment_μB": 0.73, "highest_filled_level": {"over_the_film's_valence_edge_eV": 0.48, "share_on_the_guest": 0.62}, "lowest_empty_level": {"over_the_film's_valence_edge_eV": 2.25, "share_on_the_guest": 0.62}, "atoms_within_3.6_Å_of_the_guest_xyz": "O -0.23 -1.74 1.54; O -1.83 0.50 1.45; O 2.15 -0.04 1.07; H 2.02 0.74 1.63; H 0.13 -1.37 2.39; H -1.79 1.45 1.71; O 1.06 2.59 -1.13; O 1.52 -2.54 -1.35; O -0.91 1.77 -2.62; Si -3.22 -0.27 0.97; O 0.85 1.62 2.89; O -3.39 0.16 -0.56; O -2.82 -1.84 1.02; Si -0.37 3.07 -1.79; Si -1.69 -2.53 1.92"}, "cell 2": {"from_its_crystal_eV": 3.59, "charge_correction_in_that_eV": 1.62, "film's_bonds_changed": "none", "neighbours_Å": "O 2.43, O 2.44, O 2.48, O 2.53", "guest's_Bader_charge_e": 1.54, "cell's_moment_μB": 1.0, "guest's_Hirshfeld_moment_μB": 0.77, "highest_filled_level": {"over_the_film's_valence_edge_eV": 0.19, "share_on_the_guest": 0.66}, "lowest_empty_level": {"over_the_film's_valence_edge_eV": 1.99, "share_on_the_guest": 0.66}, "atoms_within_3.6_Å_of_the_guest_xyz": "O -1.76 -0.65 1.54; O 1.66 0.46 -1.73; O 1.34 1.54 1.41; O -1.04 -1.79 -1.46; H 2.48 -0.04 -1.60; H -2.31 -0.01 2.02; O -1.37 0.34 -2.78; O 0.61 3.08 -0.46; O -0.94 -2.95 0.83; O 2.49 -0.74 1.93; Si 2.05 0.67 2.64; O -1.76 2.52 -1.50; Si -1.66 -2.25 2.09; Si -1.39 -1.26 -2.98; Si -1.54 -3.15 -0.67; Si 1.54 3.11 0.84"}, "cell 3": {"from_its_crystal_eV": 3.35, "charge_correction_in_that_eV": 1.58, "film's_bonds_changed": "none", "neighbours_Å": "O 2.34, O 2.39, O 2.60", "guest's_Bader_charge_e": 1.54, "cell's_moment_μB": 1.0, "guest's_Hirshfeld_moment_μB": 0.8, "highest_filled_level": {"over_the_film's_valence_edge_eV": 0.01, "share_on_the_guest": 0.7}, "lowest_empty_level": {"over_the_film's_valence_edge_eV": 1.86, "share_on_the_guest": 0.7}, "atoms_within_3.6_Å_of_the_guest_xyz": "O 1.68 -1.11 1.19; O -1.18 -2.08 -0.16; O 2.45 0.86 -0.03; O -0.10 2.70 -0.69; H -0.84 -2.66 -0.87; O -1.30 -1.55 2.25; H 1.75 -1.97 1.65; O -2.04 2.39 0.90; Si 3.15 -0.34 0.90; O -3.23 0.86 -0.94; Si -0.76 3.36 0.68; Si -1.80 -2.73 1.26"}}}, "+3": {"mean_from_its_crystal_eV": {"r²SCAN": 6.03, "r²SCAN+rVV10": 5.69, "PBEsol": 5.67}, "mean_from_the_free_atom_eV": {"r²SCAN": 3.75, "r²SCAN+rVV10": 3.14, "PBEsol": 2.77, "HSE06": 3.09, "DD-PBE0": 2.46}, "r²SCAN_lowest_sites": {"cell 1": {"from_its_crystal_eV": 5.82, "charge_correction_in_that_eV": 3.44, "film's_bonds_changed": "none", "neighbours_Å": "O 2.33, O 2.37, O 2.46, O 2.53, O 2.54, O 2.54, O 2.54", "guest's_Bader_charge_e": 2.18, "cell's_moment_μB": 0, "lowest_empty_level": {"over_the_film's_valence_edge_eV": 1.81, "share_on_the_guest": 0.52}, "atoms_within_3.6_Å_of_the_guest_xyz": "O 0.64 -1.87 -1.24; O 1.29 0.82 1.81; O 1.20 -1.61 1.41; O -1.57 -0.30 1.95; O 2.12 0.78 -1.15; O -0.46 2.33 0.91; O -2.46 -0.56 -0.30; O 0.02 1.85 -2.18; H 1.60 -2.04 -1.43; Si 1.86 -0.56 2.53; Si 0.54 2.26 2.21; H -1.57 -0.07 2.91; Si -3.05 -0.57 1.26; Si 1.65 1.83 -2.38; Si -2.80 -1.51 -1.62"}, "cell 2": {"from_its_crystal_eV": 5.89, "charge_correction_in_that_eV": 3.46, "film's_bonds_changed": {"broken": {"O–H": 1}, "made": {"O–H": 1}}, "neighbours_Å": "O 1.99, O 2.28, O 2.43, O 2.70", "guest's_Bader_charge_e": 2.11, "cell's_moment_μB": 0, "lowest_empty_level": {"over_the_film's_valence_edge_eV": 1.65, "share_on_the_guest": 0.57}, "atoms_within_3.6_Å_of_the_guest_xyz": "O 0.99 -0.35 -1.69; O -1.87 -1.03 -0.79; O 0.36 -2.27 0.80; O -1.72 2.03 -0.49; H -2.32 -1.71 -0.26; O -0.05 -0.73 2.80; O -1.68 0.63 -2.67; Si 0.10 -2.33 2.47; Si -2.22 -0.87 -2.47"}, "cell 3": {"from_its_crystal_eV": 6.38, "charge_correction_in_that_eV": 3.65, "film's_bonds_changed": "none", "neighbours_Å": "O 2.31, O 2.33, O 2.36, O 2.45, O 2.65", "guest's_Bader_charge_e": 2.15, "cell's_moment_μB": 0, "lowest_empty_level": {"over_the_film's_valence_edge_eV": 1.0, "share_on_the_guest": 0.55}, "atoms_within_3.6_Å_of_the_guest_xyz": "O 1.48 -1.62 -0.74; O -0.94 -0.62 2.04; O 1.85 0.45 1.39; O 0.05 2.43 -0.26; O -1.46 -2.22 0.08; H 1.81 1.32 1.85; O -2.16 1.63 -1.27; H 1.61 -2.51 -0.32; Si -1.42 -2.24 1.71; O 2.46 0.28 -2.08; Si -0.99 2.71 -1.60; Si 2.99 -1.03 -1.29"}}}}, "run_times": ["the guest's starting places, by geometry alone, 3 runs: 10 to 13 s each on 4 vCPUs (AMD EPYC 9755).", "relaxations with a learned potential, and not DFT, 30 runs (118 atoms): 3 to 36 s each on one shared H100.", "relaxations at each charge, in r²SCAN at the searches' cutoff, in our DFT code, 3 runs (118 atoms): 178 to 233 s each on one H100.", "single points in r²SCAN, then r²SCAN+rVV10, then PBEsol, with the search for lower states, in our DFT code, 18 runs (117 to 118 atoms): 43 to 372 s each on 8 vCPUs (AMD EPYC, AMD EPYC 9755, Intel Xeon).", "single points in HSE06, then DD-PBE0, with the search for lower states, in our DFT code, 3 runs (117 atoms): 13 to 15 s each on one H200.", "relaxations at each charge, in r²SCAN at the searches' cutoff, in our DFT code (118 atoms): 1,392 s on 4 vCPUs (AMD EPYC 9755).", "single points in HSE06, then DD-PBE0, with the search for lower states, in our DFT code, 15 runs (118 atoms): 15 to 46 s each on one H100.", "relaxations of the film with the guest taken out, in r²SCAN at the searches' cutoff, in our DFT code, 3 runs (117 atoms): 619 to 864 s each on 4 vCPUs (AMD EPYC 9755).", "single points in r²SCAN, with the search for lower states, in our DFT code, 2 runs (117 atoms): 186 to 253 s each on 8 vCPUs (AMD EPYC 9755).", "the free atom in r²SCAN, in our DFT code (1 atoms): 50 s on 8 vCPUs (AMD EPYC).", "the free atom in r²SCAN+rVV10, in our DFT code (1 atoms): 84 s on 8 vCPUs (AMD EPYC).", "the free atom in PBEsol, in our DFT code (1 atoms): 26 s on 8 vCPUs (AMD EPYC).", "the free atom in HSE06, in our DFT code (1 atoms): 40 s on 8 vCPUs (AMD EPYC).", "the free atom in DD-PBE0, in our DFT code (1 atoms): 46 s on 8 vCPUs (AMD EPYC).", "the guest's own crystal, relaxed in r²SCAN, in our DFT code (2 atoms): 26 s on 8 vCPUs (AMD EPYC).", "the guest's own crystal, relaxed in r²SCAN+rVV10, in our DFT code (2 atoms): 35 s on 8 vCPUs (AMD EPYC).", "the guest's own crystal, relaxed in PBEsol, in our DFT code (2 atoms): 16 s on 8 vCPUs (AMD EPYC)."]}